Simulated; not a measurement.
{"formula": "Sr6Se5S", "space_group": "C2/m", "property": "Seebeck coefficient against doping and temperature", "of": {"carriers": "electrons"}, "method": {"name": "Boltzmann equation at a constant relaxation time, on HSE06's bands with spin–orbit coupling, as our own script fitted them to its levels and r²SCAN's", "program": "The DFT code and BoltzTraP2 26.3.1", "known_error": "In our only tests with gaps over 1 eV in r²SCAN, on three oxides and TiCoSb, whose gaps reach 2.2 eV, it fell short of all 14 measured coefficients, typically by a third."}, "notes": ["BoltzTraP2 interpolated the bands from 405 k-points that symmetry leaves distinct, and misses further points near the edges by about 2 meV.", "Each mass is that of one parabolic band with as many electrons and the same conductivity or Seebeck coefficient.", "The values without an axis are for grains of all orientations side by side. In so low a symmetry the axes are the conductivity's principal ones, which are found anew at each doping and temperature.", "While one sign of carrier conducts, the coefficient depends on how the relaxation time changes with energy, and not on its length. The second set of values has scattering in proportion to the density of states, which in doped crystals missed measurements by more, nearly always falling short, and sometimes had the wrong sign.", "The highest power factor is sought among the dopings of 10¹⁷ to 10²¹ per cm³ that give the coefficient the carriers' own sign, and leave the Fermi level within 0.5 eV of the gap.", "Doping only moves the Fermi level in the static crystal's bands, which is crude at 10²¹ per cm³. Phonon drag and polarons are left out, and whether the crystal can be so doped or so heated isn't calculated.", "The remaining notes are on the crystal's structure and ground state.", "The gap in r²SCAN+rVV10 is typically 20 to 30% too narrow, by our tests."], "values": {"net_doping_per_cm3": [1e+18, 1e+19, 1e+20, 1e+21], "seebeck_coefficient_microvolt_per_K": {"300 K": [-488, -292, -118, -27], "600 K": [-577, -380, -191, -53], "900 K": [-628, -430, -237, -78]}, "seebeck_coefficient_with_scattering_by_density_of_states_microvolt_per_K": {"300 K": [-439, -246, -86, -15], "600 K": [-530, -333, -150, -30], "900 K": [-582, -384, -194, -48]}, "seebeck_coefficient_by_axis_microvolt_per_K": {"best conducting": {"300 K": [-487, -291, -118, -26], "600 K": [-577, -380, -192, -57], "900 K": [-629, -431, -239, -84]}, "second": {"300 K": [-488, -292, -119, -29], "600 K": [-578, -380, -192, -50], "900 K": [-630, -432, -239, -73]}, "third": {"300 K": [-488, -293, -119, -26], "600 K": [-576, -378, -189, -52], "900 K": [-625, -427, -234, -78]}}, "conductivity_over_relaxation_time_1e18_per_ohm_m_s": {"300 K": [0.073, 0.72, 7.1, 65], "600 K": [0.071, 0.71, 7.0, 63], "900 K": [0.069, 0.69, 6.8, 62]}, "conductivity_over_relaxation_time_by_axis_1e18_per_ohm_m_s": {"best conducting": {"300 K": [0.074, 0.73, 7.2, 69], "600 K": [0.072, 0.72, 7.1, 67], "900 K": [0.07, 0.7, 7.0, 66]}, "second": {"300 K": [0.072, 0.72, 7.1, 66], "600 K": [0.071, 0.71, 7.0, 65], "900 K": [0.069, 0.69, 6.9, 62]}, "third": {"300 K": [0.072, 0.72, 7.1, 59], "600 K": [0.07, 0.7, 6.9, 58], "900 K": [0.068, 0.68, 6.7, 58]}}, "fermi_level_above_the_conduction_band_bottom_eV": {"300 K": [-0.08, -0.02, 0.07, 0.36], "600 K": [-0.22, -0.1, 0.05, 0.36], "900 K": [-0.38, -0.19, 0.0, 0.35]}, "conductivity_mass_in_electron_masses": {"300 K": [0.39, 0.39, 0.39, 0.44], "600 K": [0.4, 0.4, 0.4, 0.44], "900 K": [0.41, 0.41, 0.41, 0.45]}, "seebeck_mass_in_electron_masses": {"300 K": [0.96, 0.96, 0.96, 0.9], "600 K": [0.95, 0.95, 0.95, 0.89], "900 K": [0.95, 0.95, 0.95, 0.91]}, "highest_power_factor_over_relaxation_time_1e10_W_per_m_K2_s": {"300 K": 10, "600 K": 28, "900 K": 47}, "doping_at_that_power_factor_per_cm3": {"300 K": 8e+19, "600 K": 2e+20, "900 K": 3e+20}, "seebeck_coefficient_at_that_power_factor_microvolt_per_K": {"300 K": -131, "600 K": -138, "900 K": -147}, "gap_of_these_bands_eV": 2.97}, "structure": {"cell": {"a": 7.6, "b": 13.162, "c": 7.598, "beta": 109.48}, "sites": [["Sr", "4i", 0.2546, 0, 0.7468], ["Sr", "8j", 0.2464, 0.3361, 0.7473], ["Se", "2a", 0, 0, 0], ["Se", "4g", 0, 0.3324, 0], ["Se", "4h", 0, 0.1666, 0.5], ["S", "2d", 0, 0.5, 0.5]], "relaxed_in": "r²SCAN+rVV10", "starting_structure": "a calculated one from the Alexandria database"}, "ground_state": {"method": "r²SCAN+rVV10", "program": "dft", "energy_above_hull_meV_per_atom": 4, "magnetic_order": "none"}, "notes_on_the_results": {"notes": ["The bands are r²SCAN's, corrected by a fit to HSE06's own levels at 38 k-points. Near the edges the fit misses a point that is left out of it by about 5 meV, on average.", "The bands have a gap of 2.97 eV, against a gap of 2.55 eV in r²SCAN with spin–orbit coupling.", "Within 0.3 eV of their bottom, the conduction bands have minima at the zone-boundary point k = (0.5, 0.5, −0.5) (2 valleys) and at the zone-boundary point k = (0, 1, 0) (one valley). Here k is in the reciprocal axes of the conventional cell. Valleys with a barrier of under 15 meV between them count as one."]}, "run_times": {"this_property": ["r²SCAN single point, 2 runs (12 atoms): 12 s (3×3×3 k-mesh) and 25 s (5×5×5 k-mesh) on 4 vCPUs (AMD EPYC).", "r²SCAN single point with band energies (12 atoms, 3×3×3 k-mesh, bands at 77 k-points): 13 s on 16 vCPUs (AMD EPYC).", "r²SCAN single point with band energies, 2 runs (12 atoms, 3×3×3 k-mesh): 18 s (bands at 17 k-points) and 20 s (bands at 27 k-points) on 4 vCPUs (AMD EPYC).", "r²SCAN+SOC single point with band energies, 7 runs (12 atoms, 3×3×3 k-mesh): from 14 s (bands at 8 k-points) to 89 s (bands at 102 k-points) on 16 vCPUs, summing to 4.9 min.", "Gaussian-process model of a hybrid's correction to the bands, 3 runs: 2 s each on 4 vCPUs (AMD EPYC), summing to 6 s.", "HSE06+SOC single point with band energies, 3 runs (12 atoms, 18 k-points, light settings): from 96 s to 2.7 min (both of those: bands at 9 k-points) on 32 vCPUs (Intel Xeon), summing to 6.2 min.", "BoltzTraP2, band interpolation and Boltzmann transport (12 atoms, 12 bands, 405 irreducible k-points): 5 s on 4 vCPUs (AMD EPYC).", "BoltzTraP2, band interpolation and search for valleys (12 atoms, 12 bands, 405 irreducible k-points): 3 s on 4 vCPUs (AMD EPYC).", "Together these used 4.8 vCPU-hours."]}}